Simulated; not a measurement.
{"series": "ZrO2 with n Ca on cation sites and n anion vacancies, in a cell of 32 formula units, stress-free", "what_changes": "the number n", "about": "These values are gathered from the members' own records, and the series may have further members that aren't given here. A pair of members is compared in the methods that have both. The methods disagree on it if two put it in opposite orders, each by more than any stated margin, and it's otherwise too close to tell if one is within that margin. Signs are counted likewise. A percentage is null where the mean size is within the margin. Agreement between methods doesn't show that they're right.", "quantities": [{"quantity": "the monoclinic (P2₁/c) phase's energy over the polar phase's, in meV per formula unit", "methods_and_checks": ["DFT, from structures that the learned potential PET-MAD proposed. Each semilocal functional has its own relaxations, and any other method is a single point on those of r²SCAN+rVV10. The nearest checks against measurements follow, for r²SCAN+rVV10. The tetragonal phase's energy over the monoclinic's at 0 K, against the heats of that change in hot HfO2 and ZrO2: 28% too high on 2 values (mark 30%); the change is 98% off. This missed our marks. Whether the dopants with which one lab found a high remanent polarisation (Y, La, Sr, Ba, Nd, Sm and Er) favour polar over monoclinic HfO2, at 6.25%, more than those with a low one (Al, Ga, In, Mg, Co and Ni): 42 of 42 pairs go the right way. This met our marks. The order within either group wasn't tested. Which way HfO2's phases move with more Y, Sr, Ba, Mg or Ce, against experiment: 5 of 6 go the right way. This met our marks. The wrong one is Mg's."], "members": [{"member": "n = 0 (Zr32O64)", "r²SCAN+rVV10": -34.2, "r²SCAN": -50.4, "PBEsol": -52.7, "LDA": -39.5, "HSE06": -62.7, "RPA@r²SCAN": -39.3}, {"member": "n = 1 (Zr31CaO63)", "r²SCAN+rVV10": -28.9, "r²SCAN": -44.8, "PBEsol": -46.7, "LDA": -33.6, "HSE06": -57.9}, {"member": "n = 2 (Zr30Ca2O62)", "note": "The polar phase isn't kept in LDA. Its own record lists a doubt. The cell that is listed as the polar phase is strongly distorted, and lies 42% of the way to the tetragonal phase.", "r²SCAN": -35.4, "PBEsol": -36.3, "HSE06": -47.4}, {"member": "n = 3 (Zr29Ca3O61)", "note": "The polar phase isn't kept in r²SCAN. Its own record lists a doubt. The cell that is listed as the polar phase is strongly distorted, and lies 28% of the way to the tetragonal phase.", "PBEsol": -37.6, "LDA": -21.5, "HSE06": -52.2}]}, {"quantity": "the tetragonal (P4₂/nmc) phase's energy over the polar phase's, in meV per formula unit", "methods_and_checks": ["DFT, from structures that the learned potential PET-MAD proposed. Each semilocal functional has its own relaxations, and any other method is a single point on those of r²SCAN+rVV10. The nearest checks against measurements follow, for r²SCAN+rVV10. The tetragonal phase's energy over the monoclinic's at 0 K, against the heats of that change in hot HfO2 and ZrO2: 28% too high on 2 values (mark 30%); the change is 98% off. This missed our marks. Whether the dopants with which one lab found a high remanent polarisation (Y, La, Sr, Ba, Nd, Sm and Er) favour polar over monoclinic HfO2, at 6.25%, more than those with a low one (Al, Ga, In, Mg, Co and Ni): 42 of 42 pairs go the right way. This met our marks. The order within either group wasn't tested. Which way HfO2's phases move with more Y, Sr, Ba, Mg or Ce, against experiment: 5 of 6 go the right way. This met our marks. The wrong one is Mg's."], "members": [{"member": "n = 0 (Zr32O64)", "r²SCAN+rVV10": 26.8, "r²SCAN": 30.4, "PBEsol": 26.0, "LDA": 10.1, "HSE06": 31.7, "RPA@r²SCAN": 24.3}, {"member": "n = 1 (Zr31CaO63)", "r²SCAN+rVV10": 13.6, "r²SCAN": 18.8, "PBEsol": 13.6, "LDA": -4.3, "HSE06": 19.9}, {"member": "n = 2 (Zr30Ca2O62)", "note": "The polar phase isn't kept in LDA. Its own record lists a doubt. The cell that is listed as the polar phase is strongly distorted, and lies 42% of the way to the tetragonal phase.", "r²SCAN": -19.2, "PBEsol": -21.4, "HSE06": -18.3}, {"member": "n = 3 (Zr29Ca3O61)", "note": "The polar phase isn't kept in r²SCAN. Its own record lists a doubt. The cell that is listed as the polar phase is strongly distorted, and lies 28% of the way to the tetragonal phase.", "PBEsol": -53.1, "LDA": -70.3, "HSE06": -50.5}]}, {"quantity": "the polar phase's gap, in eV", "methods_and_checks": ["DFT, from structures that the learned potential PET-MAD proposed. Each semilocal functional has its own relaxations, and any other method is a single point on those of r²SCAN+rVV10. The gap counts a defect's level. The nearest checks against measurements follow. The HSE06 gap, against a film of Hf0.5Zr0.5O2: 6% too high on 1 value (mark 10%). This met our marks."], "members": [{"member": "n = 0 (Zr32O64)", "r²SCAN+rVV10": 4.4, "r²SCAN": 4.4, "PBEsol": 3.87, "LDA": 3.9, "HSE06": 5.52, "G₀W₀@r²SCAN": 5.76}, {"member": "n = 1 (Zr31CaO63)", "r²SCAN+rVV10": 3.89, "r²SCAN": 3.95, "PBEsol": 3.49, "LDA": 3.46, "HSE06": 5.02}, {"member": "n = 2 (Zr30Ca2O62)", "note": "The polar phase isn't kept in LDA. Its own record lists a doubt. The cell that is listed as the polar phase is strongly distorted, and lies 42% of the way to the tetragonal phase.", "r²SCAN+rVV10": 4.22, "r²SCAN": 4.22, "PBEsol": 3.72, "HSE06": 5.34}, {"member": "n = 3 (Zr29Ca3O61)", "note": "The polar phase isn't kept in r²SCAN. Its own record lists a doubt. The cell that is listed as the polar phase is strongly distorted, and lies 28% of the way to the tetragonal phase.", "r²SCAN+rVV10": 3.96, "PBEsol": 3.5, "LDA": 3.48, "HSE06": 5.03}], "agreement": {"margin": 0.03, "all methods": {"on_each_member's_sign": {"agree": 4, "disagree": 0}, "on_each_pair's_order": {"agree": 5, "disagree": 0, "too_close_to_tell": 1}}, "PBEsol against r²SCAN+rVV10": {"on_each_member's_sign": {"agree": 4, "disagree": 0}, "on_each_pair's_order": {"agree": 5, "disagree": 0, "too_close_to_tell": 1}, "mean_difference": -0.472, "mean_absolute_difference_as_percent_of_the_mean_size": 11.5, "mean_absolute_difference_in_changes_between_members_as_percent_of_their_mean_size": 24.0}, "HSE06 against r²SCAN+rVV10": {"on_each_member's_sign": {"agree": 4, "disagree": 0}, "on_each_pair's_order": {"agree": 5, "disagree": 0, "too_close_to_tell": 1}, "mean_difference": 1.11, "mean_absolute_difference_as_percent_of_the_mean_size": 27.0, "mean_absolute_difference_in_changes_between_members_as_percent_of_their_mean_size": 10.1}, "r²SCAN against r²SCAN+rVV10": {"on_each_member's_sign": {"agree": 3, "disagree": 0}, "on_each_pair's_order": {"agree": 3, "disagree": 0}, "mean_difference": 0.02, "mean_absolute_difference_as_percent_of_the_mean_size": 0.5, "mean_absolute_difference_in_changes_between_members_as_percent_of_their_mean_size": 11.8}, "LDA against r²SCAN+rVV10": {"on_each_member's_sign": {"agree": 3, "disagree": 0}, "on_each_pair's_order": {"agree": 2, "disagree": 0, "too_close_to_tell": 1}, "mean_difference": -0.47, "mean_absolute_difference_as_percent_of_the_mean_size": 11.5, "mean_absolute_difference_in_changes_between_members_as_percent_of_their_mean_size": 13.7}}}, {"quantity": "the barrier to uniform reversal by the tetragonal structure, in meV per formula unit", "methods_and_checks": ["DFT, from structures that the learned potential PET-MAD proposed. Each semilocal functional has its own relaxations, and any other method is a single point on those of r²SCAN+rVV10. A barrier is its top over the starting state, so it leaves out the larger climb from any lower structure on the way. Barriers have no measured values. The nearest checks against measurements follow, for r²SCAN+rVV10. The steepest slope of a uniform reversal's energy against its polarisation, on the route where it's least, against the coercive fields along c of (111) HfO2 films with Ce, Y or Zr: 7.7 times as large on 5 values (mark 50%). This missed our marks. Films switch by nuclei and moving walls."], "members": [{"member": "n = 0 (Zr32O64)", "r²SCAN+rVV10": 42.2, "r²SCAN": 40.8, "PBEsol": 41.5, "LDA": 39.0, "HSE06": 41.1, "RPA@r²SCAN": 45.6}, {"member": "n = 1 (Zr31CaO63)", "r²SCAN+rVV10": 31.4, "r²SCAN": 31.0, "PBEsol": 30.8, "LDA": 27.3, "HSE06": 30.3}, {"member": "n = 2 (Zr30Ca2O62)", "note": "No value, as the reversed state relaxed to a structure nearer to the tetragonal phase."}, {"member": "n = 3 (Zr29Ca3O61)", "note": "No value, as the reversed state distorted past our own limits for counting it as that phase, or changed its variant."}], "agreement": {"margin": 2.0, "all methods": {"on_each_member's_sign": {"agree": 2, "disagree": 0}, "on_each_pair's_order": {"agree": 1, "disagree": 0}}, "r²SCAN against r²SCAN+rVV10": {"on_each_member's_sign": {"agree": 2, "disagree": 0}, "on_each_pair's_order": {"agree": 1, "disagree": 0}, "mean_difference": -0.9, "mean_absolute_difference_as_percent_of_the_mean_size": 2.4, "mean_absolute_difference_in_changes_between_members_as_percent_of_their_mean_size": 9.3}, "PBEsol against r²SCAN+rVV10": {"on_each_member's_sign": {"agree": 2, "disagree": 0}, "on_each_pair's_order": {"agree": 1, "disagree": 0}, "mean_difference": -0.65, "mean_absolute_difference_as_percent_of_the_mean_size": 1.8, "mean_absolute_difference_in_changes_between_members_as_percent_of_their_mean_size": 0.9}, "LDA against r²SCAN+rVV10": {"on_each_member's_sign": {"agree": 2, "disagree": 0}, "on_each_pair's_order": {"agree": 1, "disagree": 0}, "mean_difference": -3.65, "mean_absolute_difference_as_percent_of_the_mean_size": 9.9, "mean_absolute_difference_in_changes_between_members_as_percent_of_their_mean_size": 8.3}, "HSE06 against r²SCAN+rVV10": {"on_each_member's_sign": {"agree": 2, "disagree": 0}, "on_each_pair's_order": {"agree": 1, "disagree": 0}, "mean_difference": -1.1, "mean_absolute_difference_as_percent_of_the_mean_size": 3.0, "mean_absolute_difference_in_changes_between_members_as_percent_of_their_mean_size": 0.0}}}, {"quantity": "the barrier to uniform reversal across the cation planes, in meV per formula unit", "methods_and_checks": ["DFT, from structures that the learned potential PET-MAD proposed. Each semilocal functional has its own relaxations, and any other method is a single point on those of r²SCAN+rVV10. A barrier is its top over the starting state, so it leaves out the larger climb from any lower structure on the way. Barriers have no measured values. The nearest checks against measurements follow, for r²SCAN+rVV10. The steepest slope of a uniform reversal's energy against its polarisation, on the route where it's least, against the coercive fields along c of (111) HfO2 films with Ce, Y or Zr: 7.7 times as large on 5 values (mark 50%). This missed our marks. Films switch by nuclei and moving walls."], "members": [{"member": "n = 0 (Zr32O64)", "r²SCAN+rVV10": 129.1, "r²SCAN": 142.4, "PBEsol": 134.8, "LDA": 130.7, "HSE06": 163.8, "RPA@r²SCAN": 144.0}, {"member": "n = 1 (Zr31CaO63)", "r²SCAN+rVV10": 131.4, "r²SCAN": 143.1, "PBEsol": 135.8, "LDA": 133.3, "HSE06": 163.3}, {"member": "n = 2 (Zr30Ca2O62)", "note": "The polar phase isn't kept in LDA. Its own record lists a doubt. The cell that is listed as the polar phase is strongly distorted, and lies 42% of the way to the tetragonal phase.", "r²SCAN": 160.8, "PBEsol": 152.9, "HSE06": 180.5}, {"member": "n = 3 (Zr29Ca3O61)", "note": "The polar phase isn't kept in r²SCAN. Its own record lists a doubt. The cell that is listed as the polar phase is strongly distorted, and lies 28% of the way to the tetragonal phase. In LDA, the reversed state of the route across the cation planes relaxed to a structure nearer to the tetragonal phase. On the route across the cation planes, in r²SCAN+rVV10 and PBEsol, an atom ends on another site than its own, as when it fills a vacancy. That hop is part of the route's energies and of the charge that it moves.", "PBEsol": 172.2, "HSE06": 194.0}]}, {"quantity": "the barrier on the lowest free path found, in meV per formula unit", "methods_and_checks": ["DFT, from structures that the learned potential PET-MAD proposed. Each semilocal functional has its own relaxations, and any other method is a single point on those of r²SCAN+rVV10. A barrier is its top over the starting state, so it leaves out the larger climb from any lower structure on the way. On a free path the rows of atoms needn't reverse in step, so its barrier depends on the cell's size. The main method is r²SCAN+rVV10. The other methods have only the saddle that is highest in the main one. Barriers have no measured values. The nearest checks against measurements follow, for r²SCAN+rVV10. The steepest slope of a uniform reversal's energy against its polarisation, on the route where it's least, against the coercive fields along c of (111) HfO2 films with Ce, Y or Zr: 7.7 times as large on 5 values (mark 50%). This missed our marks. Films switch by nuclei and moving walls."], "members": [{"member": "n = 0 (Zr32O64)", "note": "Its rows are in step at its top.", "r²SCAN+rVV10": 42.2, "r²SCAN": 40.8, "PBEsol": 41.6, "LDA": 38.3, "HSE06": 40.9}, {"member": "n = 1 (Zr31CaO63)", "r²SCAN+rVV10": 26.0, "r²SCAN": 26.7, "PBEsol": 25.6, "LDA": 19.9, "HSE06": 26.7}, {"member": "n = 2 (Zr30Ca2O62)", "note": "The polar phase isn't kept in LDA. Not every route had a reversed state to search towards. The free path began as the route with the layers changing roles. Its own record lists a doubt. The cell that is listed as the polar phase is strongly distorted, and lies 42% of the way to the tetragonal phase. On the route with the layers changing roles, in r²SCAN+rVV10, r²SCAN and PBEsol, an atom ends on another site than its own, as when it fills a vacancy. That hop is part of the route's energies and of the charge that it moves.", "r²SCAN": 19.6, "PBEsol": 20.6, "HSE06": 20.7}, {"member": "n = 3 (Zr29Ca3O61)", "note": "The polar phase isn't kept in r²SCAN. Not every route had a reversed state to search towards. The free path began as the route across the cation planes. Its own record lists a doubt. The cell that is listed as the polar phase is strongly distorted, and lies 28% of the way to the tetragonal phase. On the route across the cation planes, in r²SCAN+rVV10 and PBEsol, an atom ends on another site than its own, as when it fills a vacancy. That hop is part of the route's energies and of the charge that it moves.", "PBEsol": 60.2, "LDA": 68.3, "HSE06": 63.7}]}, {"quantity": "the polarisation that reverses by the tetragonal structure, in μC/cm²", "methods_and_checks": ["DFT, from structures that the learned potential PET-MAD proposed. Each semilocal functional has its own relaxations, and any other method is a single point on those of r²SCAN+rVV10. The nearest checks against measurements follow, for r²SCAN+rVV10. The polarisation by the tetragonal route, against spontaneous ones inferred from Y-doped HfO2 films: 12% off on 3 values (mark 20%). This met our marks. That polarisation, against √3 times the remanent one of (111) HfO2 films with Ce, Y or Zr: 2.1 times as large on 5 values (mark 20%); the changes are 46% off; 2 of 2 go the right way. This missed our marks. A remanent value counts only the part of a film that is polar and switches."], "members": [{"member": "n = 0 (Zr32O64)", "r²SCAN+rVV10": 53.7, "r²SCAN": 51.7, "PBEsol": 54.5, "LDA": 56.4}, {"member": "n = 1 (Zr31CaO63)", "r²SCAN+rVV10": 48.4, "r²SCAN": 46.7, "PBEsol": 49.3, "LDA": 50.8}, {"member": "n = 2 (Zr30Ca2O62)", "note": "No value, as the reversed state relaxed to a structure nearer to the tetragonal phase."}, {"member": "n = 3 (Zr29Ca3O61)", "note": "No value, as the reversed state distorted past our own limits for counting it as that phase, or changed its variant."}], "agreement": {"margin": 0.3, "all methods": {"on_each_member's_sign": {"agree": 2, "disagree": 0}, "on_each_pair's_order": {"agree": 1, "disagree": 0}}, "r²SCAN against r²SCAN+rVV10": {"on_each_member's_sign": {"agree": 2, "disagree": 0}, "on_each_pair's_order": {"agree": 1, "disagree": 0}, "mean_difference": -1.85, "mean_absolute_difference_as_percent_of_the_mean_size": 3.6, "mean_absolute_difference_in_changes_between_members_as_percent_of_their_mean_size": 5.7}, "PBEsol against r²SCAN+rVV10": {"on_each_member's_sign": {"agree": 2, "disagree": 0}, "on_each_pair's_order": {"agree": 1, "disagree": 0}, "mean_difference": 0.85, "mean_absolute_difference_as_percent_of_the_mean_size": 1.7, "mean_absolute_difference_in_changes_between_members_as_percent_of_their_mean_size": 1.9}, "LDA against r²SCAN+rVV10": {"on_each_member's_sign": {"agree": 2, "disagree": 0}, "on_each_pair's_order": {"agree": 1, "disagree": 0}, "mean_difference": 2.55, "mean_absolute_difference_as_percent_of_the_mean_size": 5.0, "mean_absolute_difference_in_changes_between_members_as_percent_of_their_mean_size": 5.7}}}, {"quantity": "the polarisation that reverses across the cation planes, in μC/cm²", "methods_and_checks": ["DFT, from structures that the learned potential PET-MAD proposed. Each semilocal functional has its own relaxations, and any other method is a single point on those of r²SCAN+rVV10. The nearest checks against measurements follow, for r²SCAN+rVV10. The polarisation by the tetragonal route, against spontaneous ones inferred from Y-doped HfO2 films: 12% off on 3 values (mark 20%). This met our marks. That polarisation, against √3 times the remanent one of (111) HfO2 films with Ce, Y or Zr: 2.1 times as large on 5 values (mark 20%); the changes are 46% off; 2 of 2 go the right way. This missed our marks. A remanent value counts only the part of a film that is polar and switches."], "members": [{"member": "n = 0 (Zr32O64)", "r²SCAN+rVV10": 66.5, "r²SCAN": 67.8, "PBEsol": 66.2, "LDA": 66.1}, {"member": "n = 1 (Zr31CaO63)", "r²SCAN+rVV10": 65.4, "r²SCAN": 66.6, "PBEsol": 65.2, "LDA": 65.4}, {"member": "n = 2 (Zr30Ca2O62)", "note": "The polar phase isn't kept in LDA. Its own record lists a doubt. The cell that is listed as the polar phase is strongly distorted, and lies 42% of the way to the tetragonal phase.", "r²SCAN": 76.8, "PBEsol": 76.7}, {"member": "n = 3 (Zr29Ca3O61)", "note": "The polar phase isn't kept in r²SCAN. Its own record lists a doubt. The cell that is listed as the polar phase is strongly distorted, and lies 28% of the way to the tetragonal phase. In LDA, the reversed state of the route across the cation planes relaxed to a structure nearer to the tetragonal phase. On the route across the cation planes, in r²SCAN+rVV10 and PBEsol, an atom ends on another site than its own, as when it fills a vacancy. That hop is part of the route's energies and of the charge that it moves.", "PBEsol": 72.0}]}]}